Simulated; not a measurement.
{"formula": "RbInTe2", "space_group": "I4/mcm", "property": "Seebeck coefficient against doping and temperature", "of": {"carriers": "holes"}, "method": {"name": "Boltzmann equation at a constant relaxation time, on r²SCAN's bands with spin–orbit coupling and without rVV10", "program": "The DFT code and BoltzTraP2 26.3.1", "known_error": "In our only tests with gaps over 1 eV in r²SCAN, on three oxides and TiCoSb, whose gaps reach 2.2 eV, it fell short of all 14 measured coefficients, typically by a third."}, "notes": ["BoltzTraP2 interpolated the bands from 133 k-points that symmetry leaves distinct, and misses further points near the edges by about 1 meV.", "Each mass is that of one parabolic band with as many holes and the same conductivity or Seebeck coefficient.", "The values without an axis are for grains of all orientations side by side.", "While one sign of carrier conducts, the coefficient depends on how the relaxation time changes with energy, and not on its length. The second set of values has scattering in proportion to the density of states, which in doped crystals missed measurements by more, nearly always falling short, and sometimes had the wrong sign.", "Doping only moves the Fermi level in the static crystal's bands, which is crude at 10²¹ per cm³. Phonon drag and polarons are left out, and whether the crystal can be so doped or so heated isn't calculated.", "The remaining notes are on the crystal's structure and ground state.", "The gap in r²SCAN+rVV10 is typically 20 to 30% too narrow, by our tests.", "With spin–orbit coupling a gap in r²SCAN+rVV10 is usually too narrow, so it needn't be nearer the real one than the gap without."], "caution": "Some of these results are doubtful; see the notes after them.", "structure": {"cell": {"a": 8.817, "c": 7.39}, "sites": [["Rb", "4a", 0, 0, 0.25], ["In", "4b", 0, 0.5, 0.25], ["Te", "8h", 0.1717, 0.6717, 0]], "relaxed_in": "r²SCAN+rVV10", "starting_structure": "a calculated one from the Materials Project"}, "values": {"net_doping_per_cm3": [1e+18, 1e+19, 1e+20, 1e+21], "seebeck_coefficient_microvolt_per_K": {"300 K": [486, 296, 147, 54], "600 K": [623, 427, 243, 92], "900 K": [680, 489, 296, 118]}, "seebeck_coefficient_with_scattering_by_density_of_states_microvolt_per_K": {"300 K": [391, 202, 69, 33], "600 K": [520, 325, 154, 56], "900 K": [566, 400, 215, 73]}, "seebeck_coefficient_by_axis_microvolt_per_K": {"a": {"300 K": [476, 285, 138, 52], "600 K": [612, 415, 233, 88], "900 K": [672, 480, 287, 114]}, "c": {"300 K": [517, 326, 167, 58], "600 K": [649, 452, 263, 98], "900 K": [696, 506, 311, 125]}}, "conductivity_over_relaxation_time_1e18_per_ohm_m_s": {"300 K": [0.029, 0.29, 2.5, 23], "600 K": [0.025, 0.25, 2.4, 22], "900 K": [0.023, 0.23, 2.2, 20]}, "conductivity_over_relaxation_time_by_axis_1e18_per_ohm_m_s": {"a": {"300 K": [0.033, 0.32, 2.6, 21], "600 K": [0.025, 0.25, 2.4, 20], "900 K": [0.022, 0.22, 2.1, 18]}, "c": {"300 K": [0.022, 0.22, 2.3, 26], "600 K": [0.024, 0.24, 2.4, 25], "900 K": [0.024, 0.24, 2.4, 23]}}, "undoped_seebeck_coefficient_microvolt_per_K": {"600 K": -580, "900 K": -408}, "undoped_seebeck_coefficient_with_scattering_by_density_of_states_microvolt_per_K": {"600 K": -960, "900 K": -648}, "undoped_seebeck_coefficient_by_axis_microvolt_per_K": {"a": {"600 K": -515, "900 K": -351}, "c": {"600 K": -688, "900 K": -489}}, "undoped_conductivity_over_relaxation_time_1e18_per_ohm_m_s": {"600 K": 3e-05, "900 K": 0.0032}, "undoped_conductivity_over_relaxation_time_by_axis_1e18_per_ohm_m_s": {"a": {"600 K": 2.8e-05, "900 K": 0.0028}, "c": {"600 K": 3.4e-05, "900 K": 0.004}}, "undoped_carriers_of_each_sign_per_cm3": {"600 K": 300000000000000.0, "900 K": 3.4e+16}, "fermi_level_below_the_valence_band_top_eV": {"300 K": [-0.08, -0.01, 0.07, 0.25], "600 K": [-0.23, -0.11, 0.03, 0.24], "900 K": [-0.4, -0.22, -0.04, 0.21]}, "conductivity_mass_in_electron_masses": {"300 K": [0.96, 0.99, 1.1, 1.2], "600 K": [1.1, 1.1, 1.2, 1.3], "900 K": [1.2, 1.3, 1.3, 1.4]}, "seebeck_mass_in_electron_masses": {"300 K": [0.94, 0.98, 1.3, 1.8], "600 K": [1.4, 1.4, 1.5, 1.6], "900 K": [1.5, 1.5, 1.5, 1.5]}, "highest_power_factor_over_relaxation_time_1e10_W_per_m_K2_s": {"300 K": 7.5, "600 K": 21, "900 K": 31}, "doping_at_that_power_factor_per_cm3": {"300 K": 6e+20, "600 K": 5e+20, "900 K": 6e+20}, "seebeck_coefficient_at_that_power_factor_microvolt_per_K": {"300 K": 73, "600 K": 131, "900 K": 161}, "with_a_coefficient_of_at_least_100_microvolt_per_K": {"highest_power_factor_over_relaxation_time_1e10_W_per_m_K2_s": {"300 K": 6.8}, "doping_at_that_power_factor_per_cm3": {"300 K": 3e+20}, "seebeck_coefficient_at_that_power_factor_microvolt_per_K": {"300 K": 100}}, "gap_of_these_bands_eV": 1.21}, "ground_state": {"method": "r²SCAN+rVV10", "program": "dft", "energy_above_hull_meV_per_atom": 0, "magnetic_order": "none"}, "notes_on_the_results": {"notes": ["The bands have a gap of 1.21 eV, against a gap of 1.43 eV without spin–orbit coupling.", "Within 0.3 eV of their top, the valence bands have maxima at Γ (one valley) and at Γ (one valley, 0.16 eV lower).", "At 900 K and light doping, the undoped crystal's own electrons and holes shrink the second set's values, which then hang on the gap.", "The undoped values hang on the gap, and the coefficient above all on the assumption that electrons and holes have the same relaxation time. At 600 and 900 K they hold only for a perfect crystal, since a real one's defects can outnumber so few carriers. At 600 K the coefficient can be tens of μV/K off, since the sums count no state over 18 kT from the Fermi level. At 300 K the gap is too wide for the sums to give them.", "The highest power factor is sought among the dopings of 10¹⁷ to 10²¹ per cm³ that give the coefficient the carriers' own sign, and leave the Fermi level within 0.5 eV of the gap. At 300 K its coefficient is under 100 μV/K in size, so the carriers' own conduction of heat would leave a poor thermoelectric."]}, "run_times": {"this_property": ["r²SCAN single point, 2 runs (8 atoms): 7 s (32 k-points) and 7 s (5×5×5 k-mesh) on 4 vCPUs (Intel Xeon 6975P-C).", "r²SCAN single point with band energies, 2 runs (8 atoms, 32 k-points): 8 s (bands at 38 k-points) and 8 s (bands at 12 k-points) on 4 vCPUs.", "r²SCAN+SOC single point with band energies, 3 runs (8 atoms, 32 k-points): from 8 s (bands at 18 k-points) to 25 s (bands at 106 k-points) on 16 vCPUs (AMD EPYC), summing to 48 s.", "BoltzTraP2, band interpolation and Boltzmann transport (8 atoms, 7 bands, 133 irreducible k-points): 5 s on 4 vCPUs (AMD EPYC).", "BoltzTraP2, band interpolation and search for valleys (8 atoms, 7 bands, 133 irreducible k-points): 3 s on 4 vCPUs (AMD EPYC).", "Together these used 15 vCPU-minutes."]}}